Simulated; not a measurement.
{"formula": "Ba4AgAuO", "space_group": "Cmcm", "property": "relaxed structure and formation energy", "method": {"name": "r²SCAN", "program": "dft", "known_error": "On alloys and other crystals with few anions or none in our tests, it missed measured formation enthalpies by 0.05 eV per atom and volumes by 1.5% on average. Its competing phases and elements may have used any of our builds. Put on one zero, their energies agreed within 0.13 meV per atom in nine of ten, but about one magnetic run in fifty ended in another state."}, "notes": ["A learned potential took the relaxation's first steps, and DFT finished it. No distortion of lower symmetry was looked for, except any that an order of spins or orbitals brings, so the crystal may be unstable against one.", "The values with spin–orbit coupling rest on a further run, with no atom moved. All the others leave it out.", "The hull is built from a list of measured and predicted phases of these elements, in the same method. Most of those were relaxed by a learned potential and then loosely by DFT, which in a few left the potential's cell as it was.", "In our tests the cohesive energies of 22 transition metals missed by 0.4 eV per atom on average, and a compound carries its elements' errors in proportion.", "The states at the Fermi level are averaged over about 0.1 eV.", "A label such as Ba1 counts that element's sites, in the structure's order.", "The formation energy is relative to bcc Ba, fcc Ag, fcc Au and O₂ molecules.", "Our list of phases has no other structure of this formula, so none was compared."], "structure": {"cell": {"a": 7.424, "b": 17.789, "c": 7.411}, "sites": [["Ba", "4c", 0, 0.061, 0.25], ["Ba", "4c", 0, 0.42, 0.25], ["Ba", "8d", 0.25, 0.25, 0], ["Ag", "4c", 0, 0.616, 0.25], ["Au", "4c", 0, 0.8783, 0.25], ["O", "4c", 0, 0.2748, 0.25]], "relaxed_in": "r²SCAN", "before_relaxation": {"source": "a calculated one from the Alexandria database", "space_group": "Cmcm", "cell": {"a": 7.494, "b": 18.137, "c": 7.497}, "sites": [["Ba", "4c", 0, 0.0612, 0.25], ["Ba", "4c", 0, 0.4205, 0.25], ["Ba", "8d", 0.25, 0.25, 0], ["Ag", "4c", 0, 0.6165, 0.25], ["Au", "4c", 0, 0.8786, 0.25], ["O", "4c", 0, 0.2772, 0.25]]}}, "values": {"formation_energy_eV_per_atom": -1.054, "energy_above_hull_meV_per_atom": 51, "cohesive_energy_eV_per_atom": 3.52, "band_gap_eV": 0.0, "states_at_fermi_level_per_eV_per_atom": 0.64, "unenhanced_sommerfeld_coefficient_mJ_per_K2_per_mol_of_atoms": 1.51, "density_g_per_cm3": 5.91, "volume_Å3_per_atom": 34.95, "magnetic_order": "none", "formation_energy_with_spin_orbit_eV_per_atom": -1.055, "band_gap_with_spin_orbit_eV": 0.0, "states_at_fermi_level_with_spin_orbit_per_eV_per_atom": 0.65, "dimensions_of_bonding": 3, "is_polar": false, "nearest_neighbours_Å": {"Ba–O": 2.58, "Ba–Au": 3.25, "Ba–Ag": 3.49}, "neighbours": {"Ba1": "3 Au (1 at 3.25 and 2 at 3.86 Å) and 2 Ag at 3.84 Å", "Ba2": "1 O at 2.58 Å, 3 Ag (1 at 3.49 and 2 at 3.76 Å) and 2 Au at 3.79 Å", "Ba3": "2 O at 2.66 Å (180° apart), 2 Au at 3.48 Å and 2 Ag at 3.54 Å", "Ag": "9 Ba at 3.49 to 3.84 Å", "Au": "9 Ba at 3.25 to 3.86 Å", "O": "5 Ba (1 at 2.58 and 4 at 2.66 Å) [OBa₅ square pyramid]"}, "shortest_distances_of_other_pairs_Å": {"Ba–Ba": 3.71}, "lowest_mixture_of_other_formulas": [{"formula": "Ba2Au", "space_group": "Fd-3m", "share_of_atoms": 0.429, "formation_energy_eV_per_atom": -0.562, "structure_is_from": "Alexandria"}, {"formula": "BaAg", "space_group": "Pnma", "share_of_atoms": 0.286, "formation_energy_eV_per_atom": -0.267, "structure_is_from": "the Materials Project"}, {"formula": "BaO", "space_group": "Fm-3m", "share_of_atoms": 0.286, "formation_energy_eV_per_atom": -2.759, "structure_is_from": "the Materials Project"}], "energy_above_that_mixture_meV_per_atom": 51}, "notes_on_the_results": {"notes": ["No moments survive from a start with parallel spins."]}, "run_times": {"relaxation_and_ground_state": ["The learned potential PET-MAD, first guess at the structure, which DFT may not use (14 atoms): 11 s on 4 vCPUs (AMD EPYC).", "r²SCAN single point, 3 runs (14 atoms): from 17 s (64 k-points, light settings) to 42 s (3×3×3 k-mesh, spin-polarised) on 4 vCPUs (AMD EPYC), summing to 95 s.", "r²SCAN single point (14 atoms, 200 k-points): 18 s on 16 vCPUs (AMD EPYC).", "r²SCAN relaxation (14 atoms, 90 k-points, 6 steps): 24 s on 16 vCPUs (AMD EPYC).", "r²SCAN single point with band energies (14 atoms, 120 k-points, bands at 104 k-points): 14 s on 16 vCPUs (AMD EPYC).", "r²SCAN single point with density of states (14 atoms, 36 k-points, 288-point k-mesh for the density of states): 19 s on 16 vCPUs (AMD EPYC).", "r²SCAN+SOC single point with density of states (14 atoms, 36 k-points, 288-point k-mesh for the density of states): 52 s on 16 vCPUs (AMD EPYC).", "Together these used 41 vCPU-minutes."]}}